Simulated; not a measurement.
{"formula": "K3Sb4O10(BO3)", "space_group": "P-1", "property": "orbital make-up of the electronic states", "method": {"name": "r²SCAN, with Löwdin's projections of the states", "program": "our DFT code", "known_error": "In our tests on 61 crystals, our DFT code and VASP agreed within 0.05 eV on a centre and 1 point on a share nine times in ten, but another choice of orbitals often changes a share by 10 to 60% of itself, and typically moves a centre by 0.1 eV, or by 0.3 for an early metal's d and 0.7 for a metal's p."}, "notes": ["Our DFT code projects the states on free atoms' orbitals, made orthogonal by Löwdin's method, and our own script averages over energy, so counts and shares are approximate.", "A shell's centre is the mean energy of the middle 80% of its filled states, over all its element's atoms, and its marks are the means around their 10% and 90% points. Its count includes its share of the bonds, so a formally empty shell has one too.", "What a shell has below the lowest energy that is counted, as in the 2s bands of N, O and F, is left out, so its count can be short.", "Energies are from the valence-band top, and states are counted down to −12 eV, or −17 for K 3p and Sb 5s. A shell may have gaps between its marks, so its centre is a mean and needn't be a level. Weight in a distant band can pull a mark far out, and the centre too.", "The shares of the highest filled and the lowest empty state are means over any states that are degenerate with them. Those within 0.3 eV can differ, since a flatter band nearby can outweigh that state.", "The rest of the states lies in shells that aren't named, such as most elements' outer s, or in no orbital, as between the atoms. At the lowest empty state it is so large that the named shells are a poor description. Most metals' empty p shells aren't projected on, so their neighbours' counts and shares take in part of that weight.", "These states are calculated without spin–orbit coupling, which would split Sb 5p.", "The remaining notes are on the crystal's structure and ground state.", "The gap in r²SCAN is typically 20 to 30% too narrow, by our tests."], "structure": {"cell": {"a": 7.147, "b": 7.25, "c": 13.294, "alpha": 82.13, "beta": 79.99, "gamma": 62.93}, "sites": [["K", "2i", 0.1164, 0.0831, 0.0596], ["K", "2i", 0.2875, 0.2899, 0.8056], ["K", "2i", 0.3063, 0.2807, 0.5305], ["Sb", "2i", 0.1648, 0.7075, 0.2911], ["Sb", "2i", 0.1703, 0.2042, 0.2934], ["Sb", "2i", 0.3159, 0.8105, 0.7134], ["Sb", "2i", 0.4222, 0.4314, 0.1051], ["B", "2i", 0.1591, 0.7699, 0.5232], ["O", "2i", 0.0512, 0.1503, 0.4356], ["O", "2i", 0.0655, 0.4922, 0.3319], ["O", "2i", 0.0997, 0.7138, 0.7601], ["O", "2i", 0.1348, 0.1043, 0.6923], ["O", "2i", 0.1626, 0.6909, 0.14], ["O", "2i", 0.228, 0.6799, 0.4311], ["O", "2i", 0.2635, 0.2711, 0.15], ["O", "2i", 0.2712, 0.9164, 0.2534], ["O", "2i", 0.3224, 0.7493, 0.5729], ["O", "2i", 0.321, 0.8282, 0.8631], ["O", "2i", 0.4119, 0.4111, 0.9608], ["O", "2i", 0.4491, 0.1151, 0.34], ["O", "2i", 0.4651, 0.4846, 0.2492]], "relaxed_in": "r²SCAN", "starting_structure": "a measured one from the Crystallography Open Database"}, "values": {"filled_shells": {"K 3p": {"electrons_per_atom": 6.0, "centre_eV": -11.41, "lower_mark_eV": -11.8, "upper_mark_eV": -11.1}, "Sb 5s": {"electrons_per_atom": 0.7, "centre_eV": -8.17, "lower_mark_eV": -9.4, "upper_mark_eV": -5.2}, "Sb 5p": {"electrons_per_atom": 1.1, "centre_eV": -4.68, "lower_mark_eV": -6.8, "upper_mark_eV": -2.5}, "B 2p": {"electrons_per_atom": 1.1, "centre_eV": -4.38, "lower_mark_eV": -6.9, "upper_mark_eV": -2.5}, "O 2p": {"electrons_per_atom": 5.1, "centre_eV": -2.31, "lower_mark_eV": -6.1, "upper_mark_eV": -0.5}}, "shares_within_0.3_eV_of_the_valence_band_top_percent": {"O 2p": 98, "the rest": 2}, "shares_within_0.3_eV_of_the_conduction_band_bottom_percent": {"Sb 5s": 33, "O 2p": 27, "Sb 5p": 1, "the rest": 39}, "shares_of_the_highest_filled_state_percent": {"O 2p": 98, "the rest": 1}, "shares_of_the_lowest_empty_state_percent": {"Sb 5s": 32, "O 2p": 24, "the rest": 43}}, "ground_state": {"method": "r²SCAN", "program": "our DFT code", "energy_above_hull_meV_per_atom": 0, "magnetic_order": "none"}, "notes_on_the_results": {"notes": ["The highest energy at which K 3p holds most of the states is −11.03 eV, and the next band begins 1.40 eV above that."]}, "run_times": {"this_property": ["Our DFT code, r²SCAN single point with density of states (42 atoms, 48 k-points, 405-point k-mesh for the density of states): 3.5 min on 16 vCPUs (AMD EPYC)."]}}